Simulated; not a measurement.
{"formula": "CaPd2Ge2", "space_group": "P4/nmm", "property": "Bader charges", "method": {"name": "r²SCAN, with Bader's analysis of the density", "program": "our DFT code", "known_error": "In our tests on over 100 crystals, our DFT code's and VASP's mean charges of an element differed by 0.01 e in the median, and by about 0.3 e at most, in perchlorates, where our DFT code's match a calculation with all the electrons."}, "notes": ["Sites are numbered by element in the order of the structure's list, and are given only where an element's atoms differ by 0.05 e or more.", "A Bader charge is not an oxidation state: in a salt it's usually smaller, and in an alloy it also counts how the atoms share the space.", "Our own script averages the atoms' charges, and gives any maximum of the density on a bond between two like atoms of a non-metal or metalloid to those atoms.", "Electrons between the atoms, as in an electride, count as an atom's unless the density has a maximum there."], "caution": "The crystal's structure or ground state is in some doubt; see the notes after the results.", "values": {"mean_charges_e": {"Ca": 1.44, "Pd": -0.73, "Ge": 0.01}, "charges_of_unlike_sites_e": {"Pd1": -0.58, "Pd2": -0.87, "Ge1": 0.04, "Ge2": -0.02}, "mean_basin_volumes_Å3": {"Ca": 13.9, "Pd": 21.3, "Ge": 18.6}}, "structure": {"origin_choice": 2, "cell": {"a": 4.265, "c": 10.322}, "sites": [["Ca", "2c", 0.25, 0.25, 0.2528], ["Pd", "2a", 0.75, 0.25, 0], ["Pd", "2c", 0.25, 0.25, 0.6324], ["Ge", "2b", 0.75, 0.25, 0.5], ["Ge", "2c", 0.25, 0.25, 0.8718]], "relaxed_in": "r²SCAN", "starting_structure": "a calculated one from the Alexandria database"}, "ground_state": {"method": "r²SCAN", "program": "our DFT code", "energy_above_hull_meV_per_atom": 32, "magnetic_order": "none"}, "notes_on_the_results": {"notes": ["The remaining notes are on the crystal's structure and ground state.", "The crystal lies 32 meV per atom above another structure of this formula, one from the Materials Project in space group I4/mmm."]}, "run_times": {"this_property": ["Our DFT code, r²SCAN single point with Bader charges (10 atoms, 486 k-points): 47 s on 4 vCPUs (Intel Xeon)."]}}